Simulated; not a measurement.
{"formula": "CuMg2Nb2O8", "space_group": "C2/c", "property": "band gap", "method": {"name": "HSE06, without phonons or spin–orbit coupling", "program": "dft", "known_error": "In our tests on nine magnetic oxides of copper, HSE06's gap was always wider than the measured one, by 1.4 eV on average."}, "notes": ["The least direct gap is taken within one spin.", "HSE06's band edges were sought on its k-mesh, at points where the ground state's bands lie at or near their edges, and where its own levels pointed to a narrower gap. So a place that symmetry doesn't fix is usually taken from those bands, and is only rough.", "Excitations within a partly filled d shell can absorb light far below this gap.", "Coordinates of k are in the reciprocal axes of the conventional cell.", "The remaining notes are on the crystal's structure and ground state.", "r²SCAN can choose the wrong magnetic order, or give one to a crystal that really has none."], "caution": "The crystal's structure or ground state is in some doubt; see the notes after the results.", "structure": {"cell": {"a": 18.867, "b": 5.985, "c": 5.091, "beta": 91.04}, "sites": [["Cu", "4e", 0, 0.1516, 0.25], ["Mg", "8f", 0.2292, 0.1402, 0.2465], ["Nb", "8f", 0.1151, 0.3326, 0.7347], ["O", "8f", 0.0571, 0.1326, 0.5621], ["O", "8f", 0.0713, 0.3888, 0.0688], ["O", "8f", 0.1877, 0.3973, 0.4515], ["O", "8f", 0.1901, 0.1449, 0.8792]], "relaxed_in": "r²SCAN", "starting_structure": "a calculated one from the Alexandria database"}, "values": {"band_gap_eV": 3.34, "gap_type": "indirect", "valence_top_at": "near k = (0, 0.17, 0)", "conduction_bottom_at": "Γ", "least_direct_gap_eV": 3.37, "least_direct_gap_at": "Γ", "sizes_of_the_largest_moments_within_atomic_spheres_μB": {"Cu": 0.78}}, "ground_state": {"method": "r²SCAN", "program": "dft", "energy_above_hull_meV_per_atom": 61, "band_gap_eV": 0.87, "magnetic_order": "ferromagnetic", "kind_of_order_is_decided_in_this_method": false}, "notes_on_the_results": {"notes": ["At their nearest, the two edges' k-points lie 0.18 Å⁻¹ apart.", "Both edges belong to the minority spin.", "The remaining notes are on the crystal's structure and ground state.", "The magnetic order is undecided, since the lowest states are too close to rank with confidence."]}, "run_times": {"this_property": ["HSE06 single point with band energies (26 atoms, 24 k-points, bands at 4 k-points, spin-polarised): 78 s on 16 vCPUs (AMD EPYC)."]}}